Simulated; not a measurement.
{"what": "One Ar atom of 25 eV hits bare Al(111), along the normal, as an ion from a plasma would", "aimed_at": "a point 0.1 Å from the highest Al atom", "series": "Other records change one of the energy, the projectile, the angle, the aim and the surface.", "method": "Born–Oppenheimer dynamics on r²SCAN forces from plane-wave PAW DFT in VASP, at a cutoff of 400 eV, with the PAW files Al_GW and Ar_GW, the Γ point, Gaussian smearing of 0.2 eV and no dipole correction. Our script moved the atoms by velocity Verlet, with a varying time step. The slab was relaxed in r²SCAN, to forces of 0.03 eV/Å, and starts at rest, with no thermal or zero-point motion. The Ar arrives as a neutral atom with 25 eV far from the surface, and stands for an ion that has been neutralised on its way in. The atoms at the slab's back are on weak springs, with friction and a mass of at least 16 daltons, so that they take up the shock as a deep solid would. Atoms over 5.6 Å to the side of the first contact have a weaker friction, which takes up what would have spread sideways, unless the projectile has touched them or they're off their sites. Spin-polarised states are tried as atoms come loose, but only for H and for those with two or more unpaired electrons when free, and not always for fast ones, which can be taken out from 1 Å beyond a bond's length. If a trial's state is lower, and the atom or group that gains the moment is loose, that gets the difference back as motion, having been pulled back by too high a state. Otherwise the difference is lost. Whatever comes clear of the slab is taken out of the cell, and its energy is corrected for the rest of its way by calculating it and the slab apart. The run ends 60 fs after the last atom had 1 eV or was on its way out, or at a limit of time or steps. It goes on for up to 510 fs after the hardest collision while a halogen, or a projectile heavier than He, is driven in and most of the energy is potential, since it may then rebound. If a bond has changed, an atom other than H is over 2 Å from its place, or the slab has gained or lost an atom, it's then relaxed with its back held, which is a sudden quench.", "surface": "The slab was cut from the bulk crystal, with 5 atomic layers. The lowest 2 are held at the bulk's places. For this impact it was repeated sideways, to 2.33 times the area. The cell is Al₁₄₀, over 193 Å², and 9.3 Å thick. Here only 28 atoms count as its back, and the rest are free.", "known_errors": "This is one trajectory, and no yield or mean. The first collision changes smoothly with the aim and the energy, but what leaves and what damage stays can change wholly with a shift of a few tenths of an Å, as a real surface's vibrations would bring. The surface is undamaged, where one under a plasma is soon disordered. The electrons stay in their ground state, so an ion's neutralisation energy and any heating of the electrons are left out. The usual cells' sizes and frictions were tested with the learned potential NEP89 and a ZBL repulsion, on 780 impacts of Ar at 25 to 75 eV on 13 surfaces, against cells of about 800 to 1,500 atoms, which for the amorphous ones were wider but no deeper. The projectile's fate was the same in 97%, and the energy that it kept differed by a mean 0.4% of the impact's. Where either cell lost an atom off its top, both lost as many in about 70%. The counts of broken bonds differed by 28% of their mean. In r²SCAN this method passed our check against measured scattering and trapping of noble gases on Pt and W, which doesn't test damage or sputtering. For Xe of 4 to 14 eV on Pt(111), the 89 of 96 trajectories that left at the measured angles lost a mean 47% of their energy, against 53% measured at 800 K (Rettner, Barker and Bethune, Phys. Rev. Lett. 67, 2183 (1991), read off a later replot). Their mean error was 11% of the loss, and 34% of its larger changes, of which 94% had the right sign. That met the mark that we had set beforehand. Of He atoms of 8, 15 and 25 eV on W(100), in a narrower cell of 64 atoms with the c(2×2) reconstruction, 0 of 32, 4 of 32, 9 of 32 weren't reflected, which a thin slab and a short run overstate, against 1%, 6%, 20% measured (van Gorkum and Kornelsen, Radiat. Eff. 52, 25 (1980)). That met the mark that we had set beforehand.", "depths": "Depths count down from the host's top, which is the highest atom of its own elements in the slab at rest, outside any loose molecule, and are negative above that. Bonds are judged by distance.", "first_atoms_near_the_line_of_flight_in_r²SCAN": [{"atom": "Al", "depth_Å": 0.0, "off_the_line_by_Å": 0.1, "bonded_to": "9 Al", "its_shortest_bond_Å": 2.82, "Bader_charge_e": -0.01}, {"atom": "Al", "depth_Å": 2.48, "off_the_line_by_Å": 1.54, "bonded_to": "12 Al", "its_shortest_bond_Å": 2.77, "Bader_charge_e": -0.02}, {"atom": "Al", "depth_Å": 2.48, "off_the_line_by_Å": 1.65, "bonded_to": "12 Al", "its_shortest_bond_Å": 2.77, "Bader_charge_e": -0.02}, {"atom": "Al", "depth_Å": 2.48, "off_the_line_by_Å": 1.7, "bonded_to": "12 Al", "its_shortest_bond_Å": 2.77, "Bader_charge_e": -0.02}], "outcome_in_r²SCAN": "The Ar is reflected, and keeps 1.33 eV (5.3% of its energy). Nothing else leaves within 357 fs. Once relaxed, atoms of the slab that have moved by over 1 Å: 5 Al (the deepest began 2.5 Å beneath the host's top). The furthest move is 2.88 Å. Bonds between its remaining atoms that are broken: 19 Al–Al. New ones: 5 Al–Al (2.57 to 2.89 Å).", "the_trajectory_in_r²SCAN": {"fs": 357, "steps": 120, "the_projectile's_greatest_depth_Å": -0.72, "its_closest_approaches_Å": {"Al": 1.51}, "what_came_clear": [{"what": "Ar", "through": "the top", "clear_after_fs": 299, "kinetic_energy_far_away_eV": 1.33, "degrees_from_the_normal": 6, "turned_by_degrees": 174, "cost_of_the_rest_of_its_way_when_taken_out_eV": 0.03}], "greatest_kinetic_energy_of_one_of_the_slab's_atoms_eV": {"Al": {"in_the_trajectory": 17.8, "from_a_head-on_collision_of_two_free_atoms": 24.06}}, "where_the_energy_is_at_the_end_eV": {"the_motion_of_all_that_left": 1.33, "the_motion_of_all_that_stayed": 3.46, "potential_energy": 6.12, "taken_up_by_friction": 14.0, "lost_by_the_total's_error": 0.09}, "some_steps": {"columns": ["fs", "the projectile's depth, Å", "its kinetic energy, eV", "its nearest atom, Å", "the slab's kinetic energy, eV", "the potential energy, eV"], "rows": [[1.2, -3.87, 25.02, "Al 3.87", 0.0, -0.03], [7.1, -3.22, 24.94, "Al 3.22", 0.0, 0.06], [13.0, -2.57, 24.43, "Al 2.58", 0.0, 0.56], [19.1, -1.92, 22.24, "Al 1.95", 0.06, 2.68], [26.0, -1.31, 8.35, "Al 1.51", 5.28, 11.48], [27.5, -1.22, 5.1, "Al 1.53", 9.12, 10.85], [68.5, -0.73, 0.01, "Al 2.98", 11.61, 13.31], [111.9, -0.83, 0.09, "Al 3.28", 6.65, 16.51], [154.7, -1.24, 0.32, "Al 3.45", 6.96, 11.01], [197.6, -1.89, 0.7, "Al 3.42", 5.61, 9.63], [256.0, -3.18, 1.27, "Al 3.85", 5.34, 6.87], [283.3, -3.87, 1.35, "Al 4.10", 3.87, 7.48], [326.1, null, null, null, 4.27, 6.0]]}}, "the_hardest_collision": {"about": "The step with the greatest force on the projectile, before anything had left. Its potential energy counts from the slab at rest and the projectile far away, and is a single point in each method on r²SCAN's structures. ", "fs": 26.0, "depth_Å": -1.31, "nearest_atom": "Al", "distance_Å": 1.51, "r²SCAN_force_eV_per_Å": 41.0, "the_projectile's_kinetic_energy_eV": 8.35, "potential_energy_eV": {"r²SCAN": 11.48, "r²SCAN+rVV10": 11.35, "PBEsol": 11.03, "RPBE": 11.99}, "the_methods'_spread": "0.96 eV, which is 4% of the impact's energy"}, "afterwards": {"about": "The slab was relaxed in r²SCAN to forces of 0.07 eV/Å, which can leave a few tenths of an eV of strain. The lasting energy is that of this slab, and of each atom or group that was taken out, relaxed and at rest, over the untouched slab's and the free projectile's. The other methods' are single points on r²SCAN's structures. One k-point couples the damage to its periodic images, so each method's value includes +0.19 eV, by which a shifted 2×2 mesh changes r²SCAN's on the same structures.", "lasting_energy_eV (negative is downhill)": {"r²SCAN": 3.16, "r²SCAN+rVV10": 3.23, "PBEsol": 2.66, "RPBE": 2.21}, "methods_on_its_sign": "they agree", "starting_places_with_no_like_atom_within_1_Å": "5 Al", "the_furthest_moves_of_over_1_Å": ["Al from -0.09 -0.03 0.00 to -0.34 0.24 -2.86", "Al from -0.91 1.38 -2.48 to -1.13 1.93 -1.03", "Al from -0.91 -1.44 -2.48 to -0.98 -1.84 -1.30", "Al from 1.54 -0.03 -2.48 to 1.88 -0.12 -1.52", "Al from -0.09 2.79 0.00 to 0.23 3.11 0.89"]}, "starting_structure": {"about": "36 atoms at and beneath the first contact, relaxed in r²SCAN. All places are in Cartesian Å, with x and y from the aim, and z from the host's top. The line of flight crosses x = y = 0 at z = 0.00.", "cell": [[-14.654, -2.82, 0.0], [-4.885, -14.101, 0.0], [0.0, 0.0, 23.3]], "atoms": ["Al -0.09 -0.03 0.00", "Al 2.35 1.38 0.00", "Al 2.35 -1.44 0.00", "Al -0.09 2.79 0.00", "Al -0.09 -2.85 0.00", "Al -2.54 1.38 0.00", "Al -2.54 -1.44 0.00", "Al 4.79 -0.03 0.00", "Al 2.35 4.20 0.00", "Al 2.35 -4.27 0.00", "Al -2.54 4.20 0.00", "Al -2.54 -4.26 0.00", "Al -4.98 -0.03 0.00", "Al 4.79 2.79 0.00", "Al 4.79 -2.85 0.00", "Al -0.09 5.61 0.00", "Al -0.09 -5.67 0.00", "Al -4.98 2.79 0.00", "Al -4.98 -2.86 0.00", "Al 1.54 -0.03 -2.48", "Al -0.91 1.38 -2.48", "Al -0.91 -1.44 -2.48", "Al 1.54 2.79 -2.48", "Al 1.53 -2.85 -2.48", "Al -3.35 -0.03 -2.48", "Al 3.98 1.38 -2.48", "Al 3.98 -1.44 -2.48", "Al -0.91 4.20 -2.48", "Al -0.91 -4.26 -2.48", "Al -3.35 2.79 -2.48", "Al -3.35 -2.85 -2.48", "Al 0.72 1.38 -4.72", "Al 0.72 -1.44 -4.72", "Al -1.72 -0.03 -4.72", "Al 3.16 -0.03 -4.72", "Al -1.72 2.79 -4.72"]}, "run_times": ["r²SCAN relaxation in VASP (140 atoms): 1,187 s on 32 vCPUs (AMD EPYC).", "single points of a free atom or molecule in VASP, in several spin states (r²SCAN) (1 atoms): 32 s on 16 vCPUs (AMD EPYC).", "a leg of a r²SCAN trajectory in VASP (141 atoms): 5,795 s on 32 vCPUs (AMD EPYC).", "r²SCAN relaxation in VASP, after an impact (140 atoms): 674 s on 32 vCPUs (Intel Xeon).", "single points in VASP (r²SCAN, r²SCAN+rVV10, PBEsol, RPBE), 3 runs (140 to 141 atoms): 466 to 579 s each on 32 vCPUs (AMD EPYC, Intel Xeon).", "single points of a free atom or molecule in VASP, in several spin states (r²SCAN, r²SCAN+rVV10, PBEsol, RPBE) (1 atoms): 54 s on 16 vCPUs (AMD EPYC).", "single point in VASP (r²SCAN), 2 runs (140 atoms): 610 to 792 s each on 32 vCPUs (AMD EPYC, Intel Xeon).", "r²SCAN single point in VASP, with Bader's charges by critic2 (140 atoms): 320 s on 32 vCPUs (AMD EPYC)."]}